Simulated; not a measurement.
{"formula": "ScIn2AlO6", "space_group": "R3", "property": "refractive index and optical absorption", "method": {"name": "r²SCAN by independent particles, moved to HSE06's gap, without excitons, local fields, phonons or spin–orbit coupling", "program": "dft", "known_error": "In our tests on 54 crystals with direct gaps over 1.2 eV, it missed the refractive index measured below the gap by 3% on average, while Abbe numbers were about a quarter too high, and absorption near the edge was often only half the measured."}, "notes": ["The remaining notes are on the crystal's structure and ground state.", "The gap in r²SCAN is typically 20 to 30% too narrow, by our tests."], "values": {"refractive_index_at_long_wavelengths": 1.96, "electronic_permittivity": 3.86, "refractive_index_at_589_nm": 2.0, "refractive_index_at_589_nm_by_polarisation": {"across c": 2.02, "along c": 1.96}, "birefringence_at_long_wavelengths": 0.059, "birefringence_at_589_nm": 0.063, "abbe_number": 36, "onset_of_direct_absorption_at_1_per_μm_eV": 4.42, "onset_above_band_gap_eV": 0.2, "onset_of_direct_absorption_at_10_per_μm_eV": 5.13, "direct_absorption_at_589_nm_per_μm": 0, "efficiency_of_an_ideal_solar_cell_0.5_μm_thick_by_direct_absorption_percent": 0.0}, "structure": {"cell": {"a": 5.272, "c": 13.995}, "sites": [["Sc", "3a", 0, 0, 0], ["In", "3a", 0, 0, 0.2148], ["In", "3a", 0, 0, 0.7201], ["Al", "3a", 0, 0, 0.5057], ["O", "9b", 0.0264, 0.7275, 0.5977], ["O", "9b", 0.0462, 0.3337, 0.1044]], "relaxed_in": "r²SCAN", "starting_structure": "a calculated one from the Alexandria database"}, "ground_state": {"method": "r²SCAN", "program": "dft", "energy_above_hull_meV_per_atom": 64, "magnetic_order": "none"}, "notes_on_the_results": {"notes": ["Every transition is moved up by 0.96 eV, which makes the least direct gap 4.23 eV, as in HSE06. That is also its band gap.", "The transition across r²SCAN's least direct gap, at Γ, is allowed: its Kane energy 2|p|²/m is 1.10 eV, as a mean over polarisations (1.7 across c and 0.00 along c). That is summed over the 2 transitions within about 0.03 eV of the lowest.", "Some polarisation reaches 1 per μm at 4.31 eV, and at 4.54 eV all of them do, a spread of 0.23 eV. By axis, it is first reached at 4.31 eV across c and 4.54 eV along c.", "Up to 11 eV, the mean ε₂, smoothed by 0.1 eV, has peaks of 4.8 at 7.2 eV, 4.5 at 9.4 eV and 4.4 at 10.4 eV.", "The onsets share the error of HSE06's gap. In our tests on crystals other than halides to which it gave 4 to 6 eV, HSE06 missed 14 measured band gaps by 0.4 eV on average, nearly always too narrow, and 28 edges of absorption by as much, either way."]}, "run_times": {"this_property": ["HSE06 single point (10 atoms, 4×4×4 k-mesh): 11 s on 16 vCPUs (AMD EPYC).", "r²SCAN single point with independent-particle optics (10 atoms, 162 k-points, 81-point k-mesh for the optics, 70 bands, k·p interpolation between the k-points): 23 s on 4 vCPUs (AMD EPYC).", "r²SCAN single point with independent-particle optics (10 atoms, 162 k-points, 1 k-point for the optics, 21 empty bands): 11 s on 4 vCPUs (AMD EPYC).", "Together these used 5.2 vCPU-minutes."]}}